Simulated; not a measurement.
{"formula": "CsRh2O4", "space_group": "Pmmn", "property": "relaxed structure and formation energy", "method": {"name": "r²SCAN", "program": "dft", "known_error": "On oxides and halides in our tests, it missed measured formation enthalpies by 0.07 eV per atom and volumes by 1% on average. Its competing phases and elements may have used any of our builds. Put on one zero, their energies agreed within 0.13 meV per atom in nine of ten, but about one magnetic run in fifty ended in another state."}, "notes": ["A learned potential took the relaxation's first steps, and DFT finished it. No distortion of lower symmetry was looked for, except any that an order of spins or orbitals brings, so the crystal may be unstable against one.", "The hull is built from a list of measured and predicted phases of these elements, in the same method. Most of those were relaxed by a learned potential and then loosely by DFT, which in a few left the potential's cell as it was.", "In our tests the cohesive energies of 22 transition metals missed by 0.4 eV per atom on average, and a compound carries its elements' errors in proportion.", "The states at the Fermi level are averaged over about 0.1 eV.", "A label such as Cs1 counts that element's sites, in the structure's order.", "The formation energy is relative to bcc Cs, fcc Rh and O₂ molecules."], "values": {"formation_energy_eV_per_atom": -1.182, "energy_above_hull_meV_per_atom": 0, "cohesive_energy_eV_per_atom": 4.46, "band_gap_eV": 0.0, "states_at_fermi_level_per_eV_per_atom": 0.55, "unenhanced_sommerfeld_coefficient_mJ_per_K2_per_mol_of_atoms": 1.29, "density_g_per_cm3": 5.93, "volume_Å3_per_atom": 16.11, "magnetic_order": "none", "dimensions_of_bonding": 3, "is_polar": false, "nearest_neighbours_Å": {"Rh–O": 2.01, "Cs–O": 2.89}, "neighbours": {"Cs1 and Cs2": "6 O at 2.89 to 3.13 Å", "Rh1 and Rh2": "6 O at 2.01 to 2.03 Å [RhO₆ octahedron, angles 80 to 100°]", "O1 and O2": "3 Rh at 2.01 to 2.03 Å and 1 Cs at 2.89 to 2.93 Å", "O3": "3 Rh at 2.03 Å and 2 Cs at 3.10 and 3.13 Å"}, "shortest_distances_of_other_pairs_Å": {"Rh–Rh": 3.08, "Cs–Rh": 3.47, "Cs–Cs": 3.84}, "lowest_mixture_of_other_formulas": [{"formula": "Cs3Rh5O10", "space_group": "P-1", "share_of_atoms": 0.779, "formation_energy_eV_per_atom": -1.193, "structure_is_from": "our own calculations"}, {"formula": "Cs3Rh16O32", "space_group": "P-1", "share_of_atoms": 0.221, "formation_energy_eV_per_atom": -1.075, "structure_is_by_analogy": true}], "energy_above_that_mixture_meV_per_atom": -15}, "structure": {"origin_choice": 2, "cell": {"a": 6.163, "b": 13.705, "c": 5.339}, "sites": [["Cs", "2a", 0.25, 0.25, 0.1311], ["Cs", "2b", 0.25, 0.75, 0.4395], ["Rh", "4c", 0, 0, 0], ["Rh", "4e", 0.25, 0.0019, 0.5008], ["O", "4e", 0.25, 0.0709, 0.8328], ["O", "4e", 0.25, 0.5678, 0.1671], ["O", "8g", 0.0027, 0.5715, 0.666]], "relaxed_in": "r²SCAN", "before_relaxation": {"source": "a guess, made by putting other elements into another crystal's structure, and relaxing or resizing it with learned potentials", "space_group": "Pmmn", "origin_choice": 2, "cell": {"a": 6.155, "b": 13.7, "c": 5.339}, "sites": [["Cs", "2a", 0.25, 0.25, 0.1185], ["Cs", "2b", 0.25, 0.75, 0.4586], ["Rh", "4c", 0, 0, 0], ["Rh", "4e", 0.25, 0.0013, 0.5], ["O", "4e", 0.25, 0.0709, 0.831], ["O", "4e", 0.25, 0.5697, 0.1664], ["O", "8g", 0.001, 0.5725, 0.6666]]}}, "notes_on_the_results": {"notes": ["Through its 6 O, each Rh shares edges with 6 Rh. That count leaves out Cs.", "Another structure of this formula, one from Alexandria in space group C2/m, lies 81 meV per atom above the crystal.", "No lower state came from starting with parallel or opposed spins.", "Its Fermi level lies about 0.3 eV below a gap of about 1.9 eV, with 4 holes between them for every 28 atoms."]}, "run_times": {"relaxation_and_ground_state": ["The learned potential PET-MAD, first guess at the structure, which DFT may not use (28 atoms): 9 s on 4 vCPUs (AMD EPYC).", "r²SCAN single point, 2 runs (28 atoms): 28 s (48 k-points, light settings) and 1.7 min (24 k-points, spin-polarised) on 4 vCPUs (Intel Xeon).", "r²SCAN single point, 11 runs: from 20 s (28 atoms, 48 k-points, spin-polarised, light settings) to 56 s (56 atoms, 24 k-points, spin-polarised, light settings) on 16 vCPUs (Intel Xeon), summing to 6.3 min.", "r²SCAN relaxation (28 atoms, 80 k-points, 5 steps): 25 s on 16 vCPUs (Intel Xeon).", "r²SCAN single point with band energies (28 atoms, 100 k-points, bands at 120 k-points): 31 s on 16 vCPUs (Intel Xeon).", "Together these used 2.1 vCPU-hours."]}}